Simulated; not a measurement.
{"formula": "La2SiO4(CO3)", "space_group": "P-1", "property": "band gap under pressure", "method": {"name": "r²SCAN, from cells of slightly less and more volume with the shape and atoms relaxed, at 0 K", "program": "dft", "known_error": "In our tests of r²SCAN on nine mostly stiff crystals without moments, the gap's dE/d ln V was on average 1.0 eV from the measured one and its dE/dP 7 meV per GPa, though a soft crystal's error per GPa can be many times that."}, "notes": ["The remaining notes are on the crystal's structure and ground state.", "The gap in r²SCAN is typically 20 to 30% too narrow, by our tests."], "structure": {"cell": {"a": 6.751, "b": 6.759, "c": 7.028, "alpha": 94.42, "beta": 117.38, "gamma": 90.76}, "sites": [["La", "2i", 0.2177, 0.361, 0.2888], ["La", "2i", 0.2496, 0.0956, 0.7886], ["Si", "2i", 0.2471, 0.8502, 0.2711], ["C", "2i", 0.3155, 0.5969, 0.7666], ["O", "2i", 0.0141, 0.723, 0.1013], ["O", "2i", 0.1628, 0.0181, 0.3987], ["O", "2i", 0.1735, 0.7255, 0.7531], ["O", "2i", 0.2407, 0.4244, 0.6617], ["O", "2i", 0.3647, 0.9706, 0.1539], ["O", "2i", 0.4036, 0.6916, 0.4278], ["O", "2i", 0.475, 0.3613, 0.1201]], "relaxed_in": "r²SCAN", "starting_structure": "a guess, made by putting other elements into another crystal's structure, and relaxing or resizing it with learned potentials"}, "values": {"gap_slope_with_pressure_meV_per_GPa": 42.4, "gap_slope_with_log_volume_eV": -4.68, "least_direct_gap_slope_with_log_volume_eV": -5.2, "hydrostatic_bulk_modulus_GPa": 110}, "ground_state": {"method": "r²SCAN", "program": "dft", "energy_above_hull_meV_per_atom": 0, "band_gap_eV": 4.85, "magnetic_order": "none"}, "notes_on_the_results": {"notes": ["With 2% less and more volume (steps of 0.02 in ln V), and the shape and atoms relaxed, the pressure changes by +2.38 and −2.03 GPa, which is a bulk modulus of 110 GPa. Each 1% of volume changes a by 0.37%, b by 0.26% and c by 0.34%, and the angles too.", "The r²SCAN gap changes by +92 meV when squeezed and by −95 meV when stretched, so dE/d ln V is −4.68 eV and dE/dP is 42.4 meV per GPa.", "The least direct gap changes by +104 meV when squeezed and by −104 meV when stretched, so its dE/d ln V is −5.20 eV and its dE/dP is 47.1 meV per GPa."]}, "run_times": {"this_property": ["r²SCAN relaxation in a fixed cell, 9 runs (22 atoms, 150 k-points): from 36 s (4 steps) to 83 s (6 steps) on 16 vCPUs (Intel Xeon), summing to 8.4 min.", "r²SCAN single point with band energies, 3 runs (22 atoms, bands at 69 k-points): from 11 s (48 k-points) to 22 s (36 k-points) on 16 vCPUs (Intel Xeon), summing to 54 s.", "Together these used 2.5 vCPU-hours."]}}